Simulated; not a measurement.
{"material": "I4/mcm Ta₂B(101) on P6₃/mmc Zr(0001)", "family": "joints between two conductors", "design": {"substrate": "Zr", "film": "Ta2B", "fit": 1}, "method": "One abrupt interface between two stoichiometric slabs in vacuum, at 0 K, with the film strained to the substrate. Indices are on the axes of each space group's standard setting. Each crystal was relaxed beforehand in r²SCAN+rVV10 in VASP. The learned potential PET-MAD ranked its faces and endings, and with D3 chose the arrangement, and but for magnetic metals and some other magnets set the film's thinning and inner displacements and each slab's far face, which DFT holds as they are. r²SCAN+rVV10 in our DFT code (PAW, 480 eV, dipole correction) relaxed up to 6 Å on each side of the interface, and the same atoms of each slab alone, for up to three pairs of endings. The values are those of the pair with the highest work of separation less the cost of its two cuts, which is the potential's less what the bare slabs gain in DFT.", "check_against_measurements": {"summary": "The works were compared with published values for 30 pairs. The 6 pairs of solid elements, whose values rest on estimated surface energies, were 0.27 J/m² off (root mean square), but the 24 of a metal on a carbide, nitride or boride, mostly measured as liquid drops and then raised by 28% (the median by which the solid metals' calculated surface energies exceed their liquids' measured surface tensions), were 1.3 J/m² too high on average, and their differences hardly beat predicting none (1.15 against 1.26 J/m²). The work functions of 41 faces, nearly all of elements, were 0.31 eV off, and 0.11 eV too low on average. Works between other compounds, and the distance, are unchecked. About a fifth of the library was added after this comparison: most of its magnets, ordered alloys and semimetals, every crystal of over 24 atoms, and those with Pr, Nd or a noble gas.", "properties": {"work of separation": {"bar": "missed, with an error in a change of 1.18 J/m², against a bar of 0.45 and 1.44 for predicting no change", "least_change_taken_as_resolved": "1.45 J/m²"}, "contact potential": {"bar": "missed, with an error in a change of 0.41 eV, against a bar of 0.30 and 0.82 for predicting no change", "least_change_taken_as_resolved": "0.45 eV"}}}, "warnings": ["Nothing tests how far the two crystals would react in time, or whether this interface could be grown. Other faces, endings or oxygen contents can give very different values."], "substrate": {"formula": "Zr", "space_group": "P6_3/mmc", "lattice_lengths_A": [3.236, 3.236, 5.14], "face": "(0001)", "cells_in_the_ending": 1, "outer_planes_before_relaxing": "Zr, Zr at 2.6 Å", "bare_work_function_eV": 4.39}, "film": {"formula": "Ta2B", "space_group": "I4/mcm", "lattice_lengths_A": [5.768, 5.768, 4.861], "face": "(101)", "cells_in_the_ending": 1, "outer_planes_before_relaxing": "Ta, B at 0.3 Å, Ta at 0.6 Å, Ta at 1.9 Å", "on_the_relaxed_bare_face": "each element's outermost atom lies at a depth of 0.0 Å for Ta and 0.5 Å for B", "note": "The lattice lengths are the unstrained crystal's, and the bare levels the strained film's.", "bare_work_function_eV": 3.64}, "fit": "3 cells of Ta₂B(101) on 7 of Zr(0001), with [010] along [1-100], in 63.5 Å² and 98 atoms; the film is strained by +0.1% and −2.8% in the plane and +0.9% along its normal", "values": {"work_of_separation_J_per_m2": 4.44, "shortest_distance_across_A": 2.51, "contact_potential_eV": -0.75}, "standard_errors": {}, "definitions": {"work_of_separation_J_per_m2": "The energy to part the interface into two relaxed slabs, with the film still strained.", "shortest_distance_across_A": "The shortest distance between an atom of the substrate and one of the film.", "contact_potential_eV": "The film's work function less the substrate's, on the bare faces that join."}, "search": ["the learned potential PET-MAD, with D3's dispersion, relaxed 32 placings, and has a work of separation of 4.75 J/m² for this one", "Zr ends, before relaxing and in one cell of its face, in Zr, Zr at 2.6 Å", "Ta₂B ends, before relaxing and in one cell of its face, in Ta, B at 0.3 Å, Ta at 0.6 Å, Ta at 1.9 Å"], "other_endings": [], "bonding": "shortest distance across 2.51 Å (B–Zr, the film's atom first); contacts within 1.17 times their covalent radii and 0.7 Å of both atoms' shortest: B–Zr 7.9 per nm² at 2.51–2.88 Å, Ta–Zr 31.5 per nm² at 2.68–3.44 Å", "structure": {"cell_A": [[0.0, 5.605, 0.0], [-11.327, -2.803, 0.0], [0.0, 0.0, 38.4]], "symbols": "Zr Zr Zr Zr Zr Zr Zr Zr Zr Zr Zr Zr Zr Zr Zr Zr Zr Zr Zr Zr Zr Zr Zr Zr Zr Zr Zr Zr Zr Zr Zr Zr Zr Zr Zr Ta B Ta Ta B Ta Ta B Ta Ta B Ta Ta B Ta Ta B Ta Ta B Ta Ta B Ta Ta B Ta Ta B Ta Ta B Ta Ta B Ta Ta B Ta Ta B Ta Ta B Ta Ta B Ta Ta B Ta Ta B Ta Ta B Ta Ta B Ta Ta B Ta", "substrate_atoms": 35, "positions_from_the_learned_potential_A": [[-8.1, 0.93, 7.23], [-9.71, 1.87, 9.66], [-8.09, 0.93, 12.26], [-9.7, 1.8, 14.79], [-8.47, 0.59, 17.54], [-4.87, 0.93, 7.23], [-6.47, 1.87, 9.66], [-4.85, 0.93, 12.26], [-6.52, 1.83, 15.09], [-4.82, 1.19, 17.89], [-6.48, 3.74, 7.23], [-8.09, -0.94, 9.66], [-6.47, 3.74, 12.26], [-8.08, -0.96, 14.76], [-6.2, 3.99, 17.3], [-1.63, 0.93, 7.23], [-3.24, 1.87, 9.66], [-1.62, 0.93, 12.26], [-3.28, 1.76, 14.77], [-1.63, 0.98, 17.37], [-3.25, 3.74, 7.23], [-4.85, -0.94, 9.66], [-3.24, 3.74, 12.26], [-4.88, -0.89, 14.71], [-3.25, 3.72, 16.97], [-9.72, -1.87, 7.23], [-11.33, -0.94, 9.66], [-9.71, -1.87, 12.26], [-11.31, -0.88, 14.91], [-9.44, -2.15, 17.27], [-0.01, 3.74, 7.23], [-1.62, 4.67, 9.66], [-0.0, 3.74, 12.26], [-1.48, 4.68, 14.77], [-0.53, 4.0, 17.9], [-4.38, 2.13, 31.17], [-2.75, 0.35, 30.71], [-5.08, -0.66, 30.67], [-2.86, 3.99, 29.38], [-1.48, 0.32, 29.2], [-3.61, 1.31, 28.72], [-5.0, -0.66, 27.52], [-7.17, 0.32, 27.08], [-1.95, 5.0, 26.91], [-3.45, 1.23, 25.63], [-5.7, 0.3, 25.32], [-4.18, 4.04, 25.02], [-1.91, 5.0, 23.72], [-4.21, 0.31, 23.52], [-6.39, -0.66, 23.13], [-4.04, 4.07, 21.88], [-2.37, 0.32, 21.38], [-4.77, 1.21, 21.25], [-6.35, -0.59, 19.98], [-1.09, 0.29, 19.89], [-3.27, -0.62, 19.44], [-8.15, -0.67, 31.17], [-6.52, 3.15, 30.71], [-8.85, 2.14, 30.67], [-6.64, 1.18, 29.38], [-5.25, 3.13, 29.2], [-7.39, -1.5, 28.72], [-8.78, 2.14, 27.52], [-10.95, -2.49, 27.08], [-5.73, 2.2, 26.91], [-7.23, -1.57, 25.63], [-9.48, 3.11, 25.32], [-7.95, 1.23, 25.02], [-5.67, 2.2, 23.75], [-7.99, 3.12, 23.57], [-10.18, 2.14, 23.13], [-7.79, 1.29, 21.98], [-6.2, 3.12, 21.46], [-8.55, -1.63, 21.34], [-10.04, 2.16, 19.98], [-4.86, 3.12, 19.71], [-7.12, 2.24, 19.48], [-0.6, 4.94, 31.17], [-10.3, 0.35, 30.71], [-1.3, 2.14, 30.67], [-10.41, -1.62, 29.38], [-9.03, 0.32, 29.2], [-11.16, 1.31, 28.72], [-1.23, 2.14, 27.52], [-3.4, 3.12, 27.08], [-9.5, -0.6, 26.91], [-11.01, 1.23, 25.63], [-1.93, 3.11, 25.32], [-0.4, 1.23, 25.02], [-9.46, -0.6, 23.75], [-0.46, 3.12, 23.56], [-2.63, 2.15, 23.11], [-0.25, 1.28, 21.93], [-9.91, 0.31, 21.43], [-0.97, 3.97, 21.27], [-2.52, 2.2, 19.88], [-8.64, 0.33, 20.06], [-10.76, -0.72, 19.44]], "relaxed_positions_A": [[-8.1, 0.93, 7.23], [-9.71, 1.87, 9.66], [-8.09, 0.93, 12.26], [-9.71, 1.84, 14.78], [-8.56, 0.59, 17.52], [-4.87, 0.93, 7.23], [-6.47, 1.87, 9.66], [-4.85, 0.93, 12.26], [-6.52, 1.87, 15.09], [-4.82, 1.19, 17.9], [-6.48, 3.74, 7.23], [-8.09, -0.94, 9.66], [-6.47, 3.74, 12.26], [-8.09, -0.94, 14.74], [-6.23, 4.02, 17.29], [-1.63, 0.93, 7.23], [-3.24, 1.87, 9.66], [-1.62, 0.93, 12.26], [-3.27, 1.74, 14.76], [-1.71, 0.98, 17.38], [-3.25, 3.74, 7.23], [-4.85, -0.94, 9.66], [-3.24, 3.74, 12.26], [-4.93, -0.86, 14.72], [-3.28, 3.76, 16.93], [-9.72, -1.87, 7.23], [-11.33, -0.94, 9.66], [-9.71, -1.87, 12.26], [-11.31, -0.84, 15.0], [-9.41, -2.19, 17.29], [-0.01, 3.74, 7.23], [-1.62, 4.67, 9.66], [0.0, 3.74, 12.26], [-1.47, 4.74, 14.75], [-0.57, 3.98, 17.9], [-4.43, 2.12, 31.15], [-2.8, 0.33, 30.69], [-5.13, -0.68, 30.65], [-2.91, 3.97, 29.36], [-1.53, 0.31, 29.18], [-3.66, 1.29, 28.71], [-5.05, -0.68, 27.5], [-7.22, 0.3, 27.07], [-2.0, 4.99, 26.89], [-3.5, 1.21, 25.61], [-5.76, 0.29, 25.31], [-4.23, 4.02, 25.0], [-1.94, 4.97, 23.72], [-4.2, 0.29, 23.43], [-6.43, -0.66, 23.12], [-4.12, 4.04, 21.85], [-2.47, 0.3, 21.42], [-4.86, 1.21, 21.21], [-6.39, -0.63, 19.97], [-1.13, 0.27, 19.86], [-3.31, -0.63, 19.43], [-8.2, -0.69, 31.15], [-6.57, 3.13, 30.69], [-8.9, 2.12, 30.65], [-6.69, 1.17, 29.36], [-5.3, 3.11, 29.18], [-7.44, -1.51, 28.71], [-8.83, 2.13, 27.5], [-11.0, -2.51, 27.07], [-5.78, 2.18, 26.89], [-7.28, -1.59, 25.61], [-9.53, 3.09, 25.31], [-8.0, 1.22, 25.0], [-5.7, 2.16, 23.74], [-7.98, 3.1, 23.49], [-10.22, 2.14, 23.12], [-7.85, 1.25, 21.95], [-6.32, 3.1, 21.53], [-8.62, -1.63, 21.3], [-10.1, 2.14, 19.99], [-4.85, 3.09, 19.64], [-7.16, 2.22, 19.44], [-0.65, 4.92, 31.15], [-10.35, 0.33, 30.69], [-1.35, 2.12, 30.65], [-10.46, -1.64, 29.36], [-9.08, 0.31, 29.18], [-11.22, 1.29, 28.71], [-1.28, 2.13, 27.5], [-3.45, 3.1, 27.07], [-9.55, -0.62, 26.89], [-11.06, 1.21, 25.61], [-1.98, 3.09, 25.31], [-0.45, 1.22, 25.0], [-9.49, -0.64, 23.74], [-0.45, 3.09, 23.49], [-2.67, 2.14, 23.09], [-0.33, 1.25, 21.91], [-9.98, 0.3, 21.45], [-1.04, 3.98, 21.25], [-2.56, 2.17, 19.9], [-8.68, 0.32, 20.02], [-10.79, -0.74, 19.42]], "largest_force_eV_per_A": 0.077}, "run_times": ["structure search with the learned potential PET-MAD and D3 (98 atoms): 135 s on 16 vCPUs (AMD EPYC).", "r²SCAN+rVV10 relaxation of a slab in our DFT code, 3 runs (35 to 98 atoms): 27 to 456 s each on 16 vCPUs (AMD EPYC).", "r²SCAN+rVV10 single point of a slab in our DFT code, 3 runs (35 to 98 atoms): 37 to 231 s each on 16 vCPUs (AMD EPYC)."]}